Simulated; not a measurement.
{"pair": "In–Ba", "atomic_numbers": [49, 56], "series": ["Short-range repulsion between In and another atom", "Short-range repulsion between Ba and another atom"], "about": "The energy of two neutral atoms as they're pushed together, over that of the separate atoms in the same method. It sets how an ion scatters and slows in plasma etching, sputtering and implantation. Each value is that of the lowest electronic state found with the nuclei at rest. A real collision can be too fast to stay in that state, and can eject electrons, and in a solid the neighbours change the last few eV.", "method": "All-electron calculations in PySCF, spin-unrestricted, with scalar relativity (spin-free X2C), Gaussian nuclei, density fitting and no spin–orbit coupling. The basis is Dyall's uncontracted all-electron triple-zeta one, to which we added even-tempered diffuse functions, and d and f functions in its gaps. It has no counterpoise correction. Of the functionals, r²SCAN is the main one, and only ωB97M-V has a term for dispersion.", "search": "At each distance r²SCAN searched the spins and the numbers of filled σ, π, δ and φ orbitals, in the like double-zeta basis, with real orbitals and the symmetry C2v. It moved one electron at a time, tried the neighbouring distances' configurations and orbitals, and tried opposite spins on the two atoms. The other methods ranked up to twelve of its configurations within 2 eV of its lowest, in that basis. Its own lowest few and each of theirs were then run in the triple-zeta basis, where each method gives its lowest. They all start from r²SCAN's orbitals, so they can miss a state that it puts higher or lacks, as where Hartree–Fock would part the two spins further, or slide into another of the same symmetry. No solution's stability was tested, so one may be a saddle point, and too high. For each free atom, up to eight within 2 eV were run in every method. A d-block atom was also run from every high-spin filling of its s and d orbitals, and of their hybrids. Under about 100 eV, Hartree–Fock then made a like search of its own for the pair, and gives the lower of its two results. MP2 and CCSD(T) weren't run on that search's states.", "correlated_methods": "CCSD(T) is unrestricted MP2 in the triple-zeta basis, plus the difference between CCSD(T) and MP2 in the double-zeta one, without its highest empty orbitals. For the pair it's the lowest over the configurations that are lowest in r²SCAN, ωB97M-V or MP2. A run with an amplitude over 0.6 has broken down, and isn't counted, for the pair or for an atom. CCSD(T) also needs the same Hartree–Fock determinant in both bases. So under 100 eV it isn't given where a jump in the difference between their MP2 correlation energies suggests otherwise, as at about 0.2% of points. MP2 and CCSD(T) correlate the outer 23 of the 105 electrons, and are given only at distances where a gap still lies between those and the rest. In MP2 tests of four heavy pairs that freeze shallow shells, that raised the repulsion by up to 4% at 20 to 110 eV, and by up to 16% at a few eV.", "formulas": "ZBL, Kr–C and Molière aren't calculations of this pair. They're the general screened Coulomb formulas that simulators of sputtering and implantation use, with the last two on Firsov's screening length, as in SDTrimSP's manual (Mutzke et al., report IPP 2019-02).", "numerical_checks": "A sample of 89 pairs was searched again, about twice as widely. Atoms with open d shells are the hardest to search, and there is one such atom in 39 of those pairs, and two in 14. Of the sample's 1845 distances, the second search was over 0.05 eV lower at 5 (at worst by 0.08 eV, for Mg–La at 2.2 Å, or 4% of its energy of 2.11 eV), and the first at 4 (at worst by 0.12 eV, for Br–Zr at 2 Å, or 7.1% of its energy of -1.67 eV). At 24 test geometries of 12 pairs, a much finer grid, exact integrals on the same density, and dropping fewer nearly dependent functions each moved r²SCAN's repulsion by at most 0.004 eV, and at most 0.7%.", "lab_check": "This sort of pair hasn't been checked against measurements, which we have only for pairs of noble gases. Pairs of noble gases missed our check against 26 curves of 14 pairs, which were fitted to the scattering of fast beams between 1954 and 1974, and mostly come from one review (Leonas, Sov. Phys. Usp. 15, 266 (1973)). At the middles of those curves, from 0.4 to 78 eV, r²SCAN's closest approach is off by a mean 5.4% (the mark was 5%, the signed mean is +3.7% and the worst 13%), CCSD(T)'s by 5.4% and the ZBL formula's by 9.7%. In its changes between pairs, of a mean 0.61 Å, r²SCAN is off by 21% (the mark was a third), with the right sign in 219 of the 222 over 0.1 Å.", "free_atoms_in_r²SCAN": {"In": {"spin": 1, "highest_filled_level_eV": -3.06}, "Ba": {"spin": 0, "highest_filled_level_eV": -3.21}}, "energies_eV": [{"distance_Å": 0.35, "r²SCAN": 9809.0, "LDA": 9783.8, "PBE0": 9804.2, "ωB97M-V": 9810.2, "Hartree–Fock": 9825.2, "ZBL": 10326.9, "Kr–C": 9450.7, "Molière": 10734.8}, {"distance_Å": 0.4, "r²SCAN": 6862.5, "LDA": 6840.3, "PBE0": 6859.8, "ωB97M-V": 6864.7, "Hartree–Fock": 6883.5, "ZBL": 7110.8, "Kr–C": 6456.5, "Molière": 7670.8}, {"distance_Å": 0.45, "r²SCAN": 4935.4, "LDA": 4914.8, "PBE0": 4933.3, "ωB97M-V": 4938.0, "Hartree–Fock": 4959.2, "MP2": 4950.9, "CCSD(T)": 4953.2, "ZBL": 5035.0, "Kr–C": 4530.0, "Molière": 5597.9}, {"distance_Å": 0.5, "r²SCAN": 3636.4, "LDA": 3618.5, "PBE0": 3635.2, "ωB97M-V": 3639.3, "Hartree–Fock": 3660.9, "MP2": 3651.1, "CCSD(T)": 3654.0, "ZBL": 3646.7, "Kr–C": 3249.2, "Molière": 4148.7}, {"distance_Å": 0.6, "r²SCAN": 2024.9, "LDA": 2010.7, "PBE0": 2025.6, "ωB97M-V": 2029.6, "Hartree–Fock": 2050.9, "MP2": 2037.2, "CCSD(T)": 2041.2, "ZBL": 2016.2, "Kr–C": 1761.8, "Molière": 2354.8}, {"distance_Å": 0.7, "r²SCAN": 1195.9, "LDA": 1184.6, "PBE0": 1196.7, "ωB97M-V": 1200.0, "Hartree–Fock": 1218.4, "MP2": 1203.8, "CCSD(T)": 1208.5, "ZBL": 1175.1, "Kr–C": 1007.4, "Molière": 1378.1}, {"distance_Å": 0.8, "r²SCAN": 755.0, "LDA": 745.9, "PBE0": 755.4, "ωB97M-V": 758.2, "Hartree–Fock": 773.0, "MP2": 763.2, "CCSD(T)": 765.2, "ZBL": 712.3, "Kr–C": 598.5, "Molière": 823.9}, {"distance_Å": 0.9, "r²SCAN": 478.0, "LDA": 471.3, "PBE0": 478.0, "ωB97M-V": 480.2, "Hartree–Fock": 490.8, "MP2": 483.7, "CCSD(T)": 485.2, "ZBL": 445.4, "Kr–C": 365.6, "Molière": 500.6}, {"distance_Å": 1.0, "r²SCAN": 304.2, "LDA": 299.3, "PBE0": 304.5, "ωB97M-V": 306.2, "Hartree–Fock": 314.2, "MP2": 308.3, "CCSD(T)": 309.4, "ZBL": 285.9, "Kr–C": 227.9, "Molière": 307.9}, {"distance_Å": 1.1, "r²SCAN": 197.8, "LDA": 194.1, "PBE0": 198.1, "ωB97M-V": 199.4, "Hartree–Fock": 205.3, "MP2": 200.6, "CCSD(T)": 201.5, "ZBL": 187.8, "Kr–C": 144.3, "Molière": 191.3}, {"distance_Å": 1.2, "r²SCAN": 132.2, "LDA": 129.4, "PBE0": 132.6, "ωB97M-V": 133.5, "Hartree–Fock": 138.2, "MP2": 134.2, "CCSD(T)": 135.0, "ZBL": 125.8, "Kr–C": 92.41, "Molière": 119.9}, {"distance_Å": 1.3, "r²SCAN": 90.55, "LDA": 88.29, "PBE0": 90.95, "ωB97M-V": 91.71, "Hartree–Fock": 95.55, "MP2": 91.95, "CCSD(T)": 92.74, "ZBL": 85.92, "Kr–C": 59.73, "Molière": 75.65}, {"distance_Å": 1.4, "r²SCAN": 63.1, "LDA": 61.22, "PBE0": 63.48, "ωB97M-V": 64.11, "Hartree–Fock": 67.45, "MP2": 64.15, "CCSD(T)": 64.91, "ZBL": 59.67, "Kr–C": 38.89, "Molière": 48.01}, {"distance_Å": 1.5, "r²SCAN": 44.37, "LDA": 42.78, "PBE0": 44.75, "ωB97M-V": 45.29, "Hartree–Fock": 48.3, "MP2": 45.26, "CCSD(T)": 45.96, "ZBL": 42.08, "Kr–C": 25.47, "Molière": 30.63}, {"distance_Å": 1.6, "r²SCAN": 31.3, "LDA": 29.96, "PBE0": 31.68, "ωB97M-V": 32.16, "Hartree–Fock": 34.91, "MP2": 32.13, "CCSD(T)": 32.77, "ZBL": 30.08, "Kr–C": 16.77, "Molière": 19.63}, {"distance_Å": 1.8, "r²SCAN": 15.51, "LDA": 14.59, "PBE0": 15.92, "ωB97M-V": 16.32, "Hartree–Fock": 18.62, "MP2": 16.34, "CCSD(T)": 16.83, "ZBL": 15.94, "Kr–C": 7.356, "Molière": 8.152}, {"distance_Å": 2.0, "r²SCAN": 7.497, "LDA": 6.881, "PBE0": 7.907, "ωB97M-V": 8.282, "Hartree–Fock": 9.98, "MP2": 8.332, "CCSD(T)": 8.693, "ZBL": 8.782, "Kr–C": 3.269, "Molière": 3.428}, {"distance_Å": 2.2, "r²SCAN": 3.385, "LDA": 2.988, "PBE0": 3.789, "ωB97M-V": 4.15, "Hartree–Fock": 5.28, "MP2": 4.216, "CCSD(T)": 4.475, "ZBL": 4.984, "Kr–C": 1.468, "Molière": 1.456}, {"distance_Å": 2.4, "r²SCAN": 1.094, "LDA": 0.905, "PBE0": 1.524, "ωB97M-V": 2.025, "Hartree–Fock": 2.641, "MP2": 1.903, "CCSD(T)": 2.126, "ZBL": 2.892, "Kr–C": 0.665, "Molière": 0.624}, {"distance_Å": 2.6, "r²SCAN": -0.242, "LDA": -0.282, "PBE0": 0.197, "ωB97M-V": 0.726, "Hartree–Fock": 1.144, "MP2": 0.605, "CCSD(T)": 0.789, "ZBL": 1.706, "Kr–C": 0.303, "Molière": 0.269}, {"distance_Å": 2.8, "r²SCAN": -0.917, "LDA": -0.861, "PBE0": -0.48, "ωB97M-V": 0.075, "Hartree–Fock": 0.322, "MP2": -0.042, "CCSD(T)": 0.099, "ZBL": 1.02, "Kr–C": 0.139, "Molière": 0.117}], "closest_approach": {"about": "The turning point of a head-on collision with that energy in the centre-of-mass frame, by interpolating each method's energies.", "values": [{"energy_eV": 1, "distance_Å": {"r²SCAN": 2.411, "LDA": 2.388, "PBE0": 2.465, "ωB97M-V": 2.549, "Hartree–Fock": 2.626, "MP2": 2.528, "CCSD(T)": 2.561, "ZBL": 2.808, "Kr–C": 2.297, "Molière": 2.288}, "formulas'_errors_in_%_of_r²SCAN's_distance": {"ZBL": 16.5, "Kr–C": -4.7, "Molière": -5.1}, "of_the_methods_but_Hartree–Fock": {"spread_in_%_of_r²SCAN's_distance": 7.2, "against_ZBL": "all stop the atoms closer together"}}, {"energy_eV": 3, "distance_Å": {"r²SCAN": 2.227, "LDA": 2.199, "PBE0": 2.258, "ωB97M-V": 2.295, "Hartree–Fock": 2.365, "MP2": 2.291, "CCSD(T)": 2.313, "ZBL": 2.386, "Kr–C": 2.021, "Molière": 2.031}, "formulas'_errors_in_%_of_r²SCAN's_distance": {"ZBL": 7.2, "Kr–C": -9.2, "Molière": -8.8}, "of_the_methods_but_Hartree–Fock": {"spread_in_%_of_r²SCAN's_distance": 5.1, "against_ZBL": "all stop the atoms closer together"}}, {"energy_eV": 10, "distance_Å": {"r²SCAN": 1.922, "LDA": 1.902, "PBE0": 1.933, "ωB97M-V": 1.945, "Hartree–Fock": 1.999, "MP2": 1.946, "CCSD(T)": 1.958, "ZBL": 1.955, "Kr–C": 1.725, "Molière": 1.753}, "formulas'_errors_in_%_of_r²SCAN's_distance": {"ZBL": 1.7, "Kr–C": -10.2, "Molière": -8.8}, "of_the_methods_but_Hartree–Fock": {"spread_in_%_of_r²SCAN's_distance": 2.9, "against_ZBL": "they disagree on the sign"}}, {"energy_eV": 30, "distance_Å": {"r²SCAN": 1.612, "LDA": 1.6, "PBE0": 1.616, "ωB97M-V": 1.62, "Hartree–Fock": 1.647, "MP2": 1.62, "CCSD(T)": 1.626, "ZBL": 1.601, "Kr–C": 1.461, "Molière": 1.505}, "formulas'_errors_in_%_of_r²SCAN's_distance": {"ZBL": -0.7, "Kr–C": -9.4, "Molière": -6.7}, "of_the_methods_but_Hartree–Fock": {"spread_in_%_of_r²SCAN's_distance": 1.6, "against_ZBL": "they disagree on the sign"}}, {"energy_eV": 100, "distance_Å": {"r²SCAN": 1.273, "LDA": 1.267, "PBE0": 1.274, "ωB97M-V": 1.276, "Hartree–Fock": 1.287, "MP2": 1.277, "CCSD(T)": 1.279, "ZBL": 1.26, "Kr–C": 1.182, "Molière": 1.239}, "formulas'_errors_in_%_of_r²SCAN's_distance": {"ZBL": -1.1, "Kr–C": -7.2, "Molière": -2.7}, "of_the_methods_but_Hartree–Fock": {"spread_in_%_of_r²SCAN's_distance": 1.0, "against_ZBL": "all stop the atoms farther apart"}}, {"energy_eV": 300, "distance_Å": {"r²SCAN": 1.003, "LDA": 0.999, "PBE0": 1.003, "ωB97M-V": 1.005, "Hartree–Fock": 1.011, "MP2": 1.006, "CCSD(T)": 1.007, "ZBL": 0.989, "Kr–C": 0.941, "Molière": 1.005}, "formulas'_errors_in_%_of_r²SCAN's_distance": {"ZBL": -1.4, "Kr–C": -6.2, "Molière": 0.2}, "of_the_methods_but_Hartree–Fock": {"spread_in_%_of_r²SCAN's_distance": 0.8, "against_ZBL": "all stop the atoms farther apart"}}, {"energy_eV": 1000, "distance_Å": {"r²SCAN": 0.738, "LDA": 0.736, "PBE0": 0.738, "ωB97M-V": 0.739, "Hartree–Fock": 0.743, "MP2": 0.74, "CCSD(T)": 0.741, "ZBL": 0.731, "Kr–C": 0.701, "Molière": 0.762}, "formulas'_errors_in_%_of_r²SCAN's_distance": {"ZBL": -0.9, "Kr–C": -5.0, "Molière": 3.3}, "of_the_methods_but_Hartree–Fock": {"spread_in_%_of_r²SCAN's_distance": 0.7, "against_ZBL": "all stop the atoms farther apart"}}, {"energy_eV": 3000, "distance_Å": {"r²SCAN": 0.532, "LDA": 0.531, "PBE0": 0.532, "ωB97M-V": 0.532, "Hartree–Fock": 0.533, "MP2": 0.533, "CCSD(T)": 0.533, "ZBL": 0.532, "Kr–C": 0.512, "Molière": 0.556}, "formulas'_errors_in_%_of_r²SCAN's_distance": {"ZBL": 0.0, "Kr–C": -3.7, "Molière": 4.6}, "of_the_methods_but_Hartree–Fock": {"spread_in_%_of_r²SCAN's_distance": 0.4, "against_ZBL": "they disagree on the sign"}}]}, "momentum_transfer_cross_section": {"about": "The classical scattering integral of 1 − cos θ over the impact area, at that energy in the centre-of-mass frame, by our own quadrature. A calculated curve counts only where it's positive, so the pair's attraction is left out. The nuclear stopping is the energy that the moving atom loses to one at rest, integrated over the impact area, and so is that area times half its loss in a head-on collision. It's for the elements' mean masses, and leaves out electronic stopping.", "values": [{"energy_eV": 100, "area_Å²": {"r²SCAN": 5.92, "LDA": 5.85, "PBE0": 5.93, "ωB97M-V": 5.94, "Hartree–Fock": 6.07, "MP2": 5.95, "CCSD(T)": 5.97, "ZBL": 5.74, "Kr–C": 4.99, "Molière": 5.41}, "formulas'_errors_in_%_of_r²SCAN's_area": {"ZBL": -3.0, "Kr–C": -15.8, "Molière": -8.6}, "nuclear_stopping": {"In on Ba": {"energy_in_the_laboratory_eV": 184, "eV_Å²": {"r²SCAN": 539.0, "ZBL": 523.0}}, "Ba on In": {"energy_in_the_laboratory_eV": 220, "eV_Å²": {"r²SCAN": 645.0, "ZBL": 626.0}}}}, {"energy_eV": 300, "area_Å²": {"r²SCAN": 3.71, "LDA": 3.68, "PBE0": 3.71, "ωB97M-V": 3.72, "Hartree–Fock": 3.76, "MP2": 3.73, "CCSD(T)": 3.73, "ZBL": 3.61, "Kr–C": 3.25, "Molière": 3.65}, "formulas'_errors_in_%_of_r²SCAN's_area": {"ZBL": -2.7, "Kr–C": -12.4, "Molière": -1.5}, "nuclear_stopping": {"In on Ba": {"energy_in_the_laboratory_eV": 551, "eV_Å²": {"r²SCAN": 1010.0, "ZBL": 985.0}}, "Ba on In": {"energy_in_the_laboratory_eV": 659, "eV_Å²": {"r²SCAN": 1210.0, "ZBL": 1180.0}}}}, {"energy_eV": 1000, "area_Å²": {"r²SCAN": 2.1, "LDA": 2.09, "PBE0": 2.1, "ωB97M-V": 2.1, "Hartree–Fock": 2.13, "MP2": 2.11, "CCSD(T)": 2.11, "ZBL": 2.04, "Kr–C": 1.87, "Molière": 2.18}, "formulas'_errors_in_%_of_r²SCAN's_area": {"ZBL": -3.1, "Kr–C": -11.1, "Molière": 3.9}, "nuclear_stopping": {"In on Ba": {"energy_in_the_laboratory_eV": 1836, "eV_Å²": {"r²SCAN": 1910.0, "ZBL": 1850.0}}, "Ba on In": {"energy_in_the_laboratory_eV": 2196, "eV_Å²": {"r²SCAN": 2290.0, "ZBL": 2220.0}}}}, {"energy_eV": 3000, "area_Å²": {"r²SCAN": 1.12, "LDA": 1.12, "PBE0": 1.12, "ωB97M-V": 1.13, "Hartree–Fock": 1.13, "MP2": 1.13, "CCSD(T)": 1.13, "ZBL": 1.12, "Kr–C": 1.03, "Molière": 1.23}, "formulas'_errors_in_%_of_r²SCAN's_area": {"ZBL": -0.7, "Kr–C": -8.0, "Molière": 9.2}, "nuclear_stopping": {"In on Ba": {"energy_in_the_laboratory_eV": 5508, "eV_Å²": {"r²SCAN": 3070.0, "ZBL": 3050.0}}, "Ba on In": {"energy_in_the_laboratory_eV": 6588, "eV_Å²": {"r²SCAN": 3680.0, "ZBL": 3650.0}}}}]}, "electronic_states": {"about": "In r²SCAN. The screening is the energy as a share of the bare nuclei's repulsion. The spin is the excess of electrons with one spin over those with the other, or 2S. Where S² is well over S(S + 1), the determinant mixes several spin states, and its spin needn't be the true ground state's. Other methods' spins are given where their lowest configuration's differs. A dipole is positive if the second atom's end is. The next configuration's energy is over the lowest's, and is given only where one that was run lies within 1 eV. It has to differ in its numbers of σ, π, δ or φ electrons, or of doubly filled orbitals.", "values": [{"distance_Å": 0.35, "screening": 0.0869, "electrons": "39 σ, 42 π, 20 δ, 4 φ", "spin": 3, "S²": 3.75, "highest_filled_level_eV": -2.75, "dipole_D": 0.49, "spin_in_other_methods": {"LDA": 1}, "next_configuration_eV": 0.28, "starts_tried": 17}, {"distance_Å": 0.4, "screening": 0.0695, "electrons": "38 σ, 43 π, 20 δ, 4 φ", "spin": 1, "S²": 0.77, "highest_filled_level_eV": -3.37, "dipole_D": 3.9, "next_configuration_eV": 0.99, "starts_tried": 13}, {"distance_Å": 0.45, "screening": 0.0562, "electrons": "38 σ, 43 π, 20 δ, 4 φ", "spin": 1, "S²": 0.75, "highest_filled_level_eV": -5.93, "dipole_D": 0.96, "starts_tried": 9}, {"distance_Å": 0.5, "screening": 0.046, "electrons": "38 σ, 43 π, 20 δ, 4 φ", "spin": 1, "S²": 0.76, "highest_filled_level_eV": -6.37, "dipole_D": 0.2, "starts_tried": 10}, {"distance_Å": 0.6, "screening": 0.0307, "electrons": "39 σ, 44 π, 20 δ, 2 φ", "spin": 1, "S²": 1.81, "highest_filled_level_eV": -5.05, "dipole_D": 0.03, "spin_in_other_methods": {"LDA": 3, "PBE0": 3, "ωB97M-V": 3, "Hartree–Fock": 3, "MP2": 3, "CCSD(T)": 3}, "starts_tried": 32}, {"distance_Å": 0.7, "screening": 0.0212, "electrons": "40 σ, 45 π, 20 δ", "spin": 1, "S²": 0.76, "highest_filled_level_eV": -3.81, "dipole_D": 1.39, "spin_in_other_methods": {"Hartree–Fock": 3}, "next_configuration_eV": 0.29, "starts_tried": 24}, {"distance_Å": 0.8, "screening": 0.0153, "electrons": "42 σ, 45 π, 18 δ", "spin": 3, "S²": 3.76, "highest_filled_level_eV": -3.32, "dipole_D": -1.23, "next_configuration_eV": 0.17, "starts_tried": 28}, {"distance_Å": 0.9, "screening": 0.0109, "electrons": "43 σ, 46 π, 16 δ", "spin": 1, "S²": 1.76, "highest_filled_level_eV": -2.71, "dipole_D": 0.58, "spin_in_other_methods": {"LDA": 3, "PBE0": 3, "ωB97M-V": 3, "Hartree–Fock": 3, "MP2": 3, "CCSD(T)": 3}, "next_configuration_eV": 0.26, "starts_tried": 20}, {"distance_Å": 1.0, "screening": 0.0077, "electrons": "42 σ, 47 π, 16 δ", "spin": 1, "S²": 0.76, "highest_filled_level_eV": -2.54, "dipole_D": 2.37, "spin_in_other_methods": {"Hartree–Fock": 3}, "next_configuration_eV": 0.24, "starts_tried": 18}, {"distance_Å": 1.1, "screening": 0.00551, "electrons": "42 σ, 47 π, 16 δ", "spin": 1, "S²": 0.76, "highest_filled_level_eV": -2.81, "dipole_D": 4.08, "next_configuration_eV": 0.79, "starts_tried": 14}, {"distance_Å": 1.2, "screening": 0.00401, "electrons": "42 σ, 47 π, 16 δ", "spin": 1, "S²": 0.76, "highest_filled_level_eV": -2.94, "dipole_D": 5.39, "next_configuration_eV": 0.93, "starts_tried": 14}, {"distance_Å": 1.3, "screening": 0.00298, "electrons": "42 σ, 47 π, 16 δ", "spin": 1, "S²": 0.76, "highest_filled_level_eV": -2.98, "dipole_D": 6.33, "next_configuration_eV": 0.85, "starts_tried": 14}, {"distance_Å": 1.4, "screening": 0.00224, "electrons": "42 σ, 47 π, 16 δ", "spin": 1, "S²": 0.76, "highest_filled_level_eV": -2.96, "dipole_D": 6.92, "next_configuration_eV": 0.76, "starts_tried": 14}, {"distance_Å": 1.5, "screening": 0.00168, "electrons": "42 σ, 47 π, 16 δ", "spin": 1, "S²": 0.76, "highest_filled_level_eV": -2.93, "dipole_D": 7.23, "next_configuration_eV": 0.72, "starts_tried": 14}, {"distance_Å": 1.6, "screening": 0.00127, "electrons": "42 σ, 47 π, 16 δ", "spin": 1, "S²": 0.76, "highest_filled_level_eV": -2.88, "dipole_D": 7.37, "next_configuration_eV": 0.7, "starts_tried": 14}, {"distance_Å": 1.8, "screening": 0.000707, "electrons": "42 σ, 47 π, 16 δ", "spin": 1, "S²": 0.76, "highest_filled_level_eV": -2.74, "dipole_D": 7.43, "next_configuration_eV": 0.59, "starts_tried": 14}, {"distance_Å": 2.0, "screening": 0.000379, "electrons": "42 σ, 47 π, 16 δ", "spin": 1, "S²": 0.76, "highest_filled_level_eV": -2.57, "dipole_D": 7.46, "spin_in_other_methods": {"Hartree–Fock": 3}, "next_configuration_eV": 0.38, "starts_tried": 16}, {"distance_Å": 2.2, "screening": 0.000188, "electrons": "42 σ, 47 π, 16 δ", "spin": 1, "S²": 0.76, "highest_filled_level_eV": -2.4, "dipole_D": 7.6, "spin_in_other_methods": {"Hartree–Fock": 3}, "next_configuration_eV": 0.13, "starts_tried": 16}, {"distance_Å": 2.4, "screening": 6.65e-05, "electrons": "43 σ, 46 π, 16 δ", "spin": 3, "S²": 3.76, "highest_filled_level_eV": -2.93, "dipole_D": 2.33, "next_configuration_eV": 0.21, "starts_tried": 17}, {"distance_Å": 2.6, "screening": -1.59e-05, "electrons": "43 σ, 46 π, 16 δ", "spin": 3, "S²": 3.76, "highest_filled_level_eV": -3.03, "dipole_D": 3.63, "next_configuration_eV": 0.56, "starts_tried": 17}, {"distance_Å": 2.8, "screening": -6.5e-05, "electrons": "43 σ, 46 π, 16 δ", "spin": 3, "S²": 3.76, "highest_filled_level_eV": -3.15, "dipole_D": 4.61, "next_configuration_eV": 0.86, "starts_tried": 18}]}, "convergence_with_the_basis": [{"distance_Å": 0.5, "r²SCAN_eV": {"double_zeta": 3692.5, "triple_zeta": 3636.4, "quadruple_zeta": 3605.3}, "triple_over_quadruple_in_%": 0.9}, {"distance_Å": 1.0, "r²SCAN_eV": {"double_zeta": 312.0, "triple_zeta": 304.2, "quadruple_zeta": 302.9}, "triple_over_quadruple_in_%": 0.4}, {"distance_Å": 1.6, "r²SCAN_eV": {"double_zeta": 31.74, "triple_zeta": 31.3, "quadruple_zeta": 30.98}, "triple_over_quadruple_in_%": 1.0}, {"distance_Å": 2.2, "r²SCAN_eV": {"double_zeta": 3.537, "triple_zeta": 3.385, "quadruple_zeta": 3.322}, "triple_over_quadruple_in_%": 1.9}], "against_VASP": {"about": "How close VASP's PAW files can come. These are other runs than those above: r²SCAN without spin and with Fermi smearing of 0.3 eV, for the pair and its atoms, so that both codes treat spin and occupations alike. The values are free energies. VASP had its PBE-made files, a cubic box of 11 Å and the stated cutoff. Its error is against PySCF with all electrons, and includes those of its frozen cores, its overlapping spheres, its cutoff and its box, and that of PySCF's basis. The box's reached 3.5% in tests with Cs, at 3 eV. VASP's error is given as a percentage only where the all-electron repulsion is over 3 eV. A null is a run that didn't converge or finish, as VASP's may not where its spheres overlap far.", "values": [{"distance_Å": 1.1, "all_electrons_eV": 197.9, "VASP_eV": {"In and Ba_sv at 400 eV": 119.3, "In_d and Ba_sv at 400 eV": 225.2, "In_sv_GW and Ba_sv_GW at 900 eV": 213.0}, "error_in_%": {"In and Ba_sv at 400 eV": -39.7, "In_d and Ba_sv at 400 eV": 13.8, "In_sv_GW and Ba_sv_GW at 900 eV": 7.6}}, {"distance_Å": 1.2, "all_electrons_eV": 132.4, "VASP_eV": {"In and Ba_sv at 400 eV": 94.3, "In_d and Ba_sv at 400 eV": 162.9, "In_sv_GW and Ba_sv_GW at 900 eV": 141.7}, "error_in_%": {"In and Ba_sv at 400 eV": -28.8, "In_d and Ba_sv at 400 eV": 23.1, "In_sv_GW and Ba_sv_GW at 900 eV": 7.0}}, {"distance_Å": 1.3, "all_electrons_eV": 90.72, "VASP_eV": {"In and Ba_sv at 400 eV": 75.09, "In_d and Ba_sv at 400 eV": 116.1, "In_sv_GW and Ba_sv_GW at 900 eV": 95.33}, "error_in_%": {"In and Ba_sv at 400 eV": -17.2, "In_d and Ba_sv at 400 eV": 28.0, "In_sv_GW and Ba_sv_GW at 900 eV": 5.1}}, {"distance_Å": 1.4, "all_electrons_eV": 63.25, "VASP_eV": {"In and Ba_sv at 400 eV": 59.82, "In_d and Ba_sv at 400 eV": 81.0, "In_sv_GW and Ba_sv_GW at 900 eV": 65.17}, "error_in_%": {"In and Ba_sv at 400 eV": -5.4, "In_d and Ba_sv at 400 eV": 28.1, "In_sv_GW and Ba_sv_GW at 900 eV": 3.0}}, {"distance_Å": 1.5, "all_electrons_eV": 44.51, "VASP_eV": {"In and Ba_sv at 400 eV": 47.04, "In_d and Ba_sv at 400 eV": 55.62, "In_sv_GW and Ba_sv_GW at 900 eV": 45.2}, "error_in_%": {"In and Ba_sv at 400 eV": 5.7, "In_d and Ba_sv at 400 eV": 25.0, "In_sv_GW and Ba_sv_GW at 900 eV": 1.5}}, {"distance_Å": 1.6, "all_electrons_eV": 31.43, "VASP_eV": {"In and Ba_sv at 400 eV": 36.01, "In_d and Ba_sv at 400 eV": 37.88, "In_sv_GW and Ba_sv_GW at 900 eV": 31.64}, "error_in_%": {"In and Ba_sv at 400 eV": 14.6, "In_d and Ba_sv at 400 eV": 20.5, "In_sv_GW and Ba_sv_GW at 900 eV": 0.7}}, {"distance_Å": 1.8, "all_electrons_eV": 15.63, "VASP_eV": {"In and Ba_sv at 400 eV": 19.31, "In_d and Ba_sv at 400 eV": 17.61, "In_sv_GW and Ba_sv_GW at 900 eV": 15.65}, "error_in_%": {"In and Ba_sv at 400 eV": 23.5, "In_d and Ba_sv at 400 eV": 12.7, "In_sv_GW and Ba_sv_GW at 900 eV": 0.1}}, {"distance_Å": 2.0, "all_electrons_eV": 7.603, "VASP_eV": {"In and Ba_sv at 400 eV": 9.509, "In_d and Ba_sv at 400 eV": 8.339, "In_sv_GW and Ba_sv_GW at 900 eV": 7.622}, "error_in_%": {"In and Ba_sv at 400 eV": 25.1, "In_d and Ba_sv at 400 eV": 9.7, "In_sv_GW and Ba_sv_GW at 900 eV": 0.3}}, {"distance_Å": 2.2, "all_electrons_eV": 3.454, "VASP_eV": {"In and Ba_sv at 400 eV": 4.339, "In_d and Ba_sv at 400 eV": 3.83, "In_sv_GW and Ba_sv_GW at 900 eV": 3.493}, "error_in_%": {"In and Ba_sv at 400 eV": 25.6, "In_d and Ba_sv at 400 eV": 10.9, "In_sv_GW and Ba_sv_GW at 900 eV": 1.1}}, {"distance_Å": 2.4, "all_electrons_eV": 1.287, "VASP_eV": {"In and Ba_sv at 400 eV": 1.701, "In_d and Ba_sv at 400 eV": 1.517, "In_sv_GW and Ba_sv_GW at 900 eV": 1.349}}]}, "run_times": ["a free atom's levels in PySCF, in r²SCAN and then Hartree–Fock, to choose its frozen core, 2 runs (1 atoms): 3 to 6 s each on 16 vCPUs (AMD EPYC).", "all-electron runs of a free atom in PySCF: a search of its configurations in r²SCAN, and then LDA, PBE0, ωB97M-V, Hartree–Fock, MP2 and CCSD(T), 2 runs (1 atoms): 30 to 113 s each on 16 vCPUs (AMD EPYC).", "all-electron runs of the pair at each distance in PySCF: a search of its configurations in r²SCAN, and then LDA, PBE0, ωB97M-V, Hartree–Fock, MP2 and CCSD(T) (2 atoms): 8,501 s on 32 vCPUs (AMD EPYC).", "a search of the pair's configurations, in all-electron Hartree–Fock in PySCF (2 atoms): 1,866 s on 32 vCPUs (AMD EPYC).", "all-electron r²SCAN single points without spin in PySCF, of the pair and its atoms (2 atoms): 170 s on 16 vCPUs (AMD EPYC)."]}